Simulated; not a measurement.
{"formula": "Cs4Ni3F10", "space_group": "Cmce", "property": "electronic permittivity and Born charges", "method": {"name": "HSE06 perturbation theory, with the ions held, on the structure from r²SCAN+U (U = 2.4 eV on Ni), in its magnetic order", "program": "dft", "known_error": "In our tests of HSE06 on 15 magnetic insulators, beside four in which it gave no value or didn't finish, the electronic permittivity was typically 6% from the measured one, and no crystal's mean error was much over 10%, except in two compounds of Eu, whose values were 20 and 51% too high."}, "notes": ["The indices and the reflectance, at normal incidence, hold well below the gap and above the vibrations, and the polarisability is by Clausius and Mossotti's relation. A single permittivity is a mean over directions, and the single index and the reflectance follow from the mean electronic permittivity. The principal indices are listed lowest first, and the birefringence is their spread.", "Tensors have x along a and y in the plane of a and b, and a Born tensor is that of the atom at its site's listed position, with a row for each direction of the field. An element's sites are numbered in the structure's order.", "The structure's stability wasn't tested in HSE06.", "The remaining notes are on the crystal's structure and ground state.", "In our tests on five chlorides and bromides, the gap in r²SCAN with a U was up to 1.5 eV too narrow. We have tested no fluoride, whose gap may be several eV too narrow.", "r²SCAN+U can choose the wrong magnetic order, or give one to a crystal that really has none."], "structure": {"cell": {"a": 6.146, "b": 14.472, "c": 13.717}, "sites": [["Cs", "8f", 0, 0.0467, 0.3609], ["Cs", "8f", 0, 0.2457, 0.1123], ["Ni", "4a", 0, 0, 0], ["Ni", "8f", 0, 0.1172, 0.8461], ["F", "8e", 0.25, 0.3883, 0.25], ["F", "8f", 0, 0.0264, 0.1437], ["F", "8f", 0, 0.2489, 0.3507], ["F", "16g", 0.2135, 0.0987, 0.9612]], "relaxed_in": "r²SCAN+U (U = 2.4 eV on Ni)", "starting_structure": "a measured one from the Crystallography Open Database"}, "values": {"electronic_permittivity": 2.33, "refractive_index": 1.53, "principal_refractive_indices": [1.526, 1.526, 1.527], "birefringence": 0.001, "reflectance_below_the_gap": 0.043, "electronic_polarisability_Å3_per_formula_unit": 22.4, "electronic_permittivity_tensor": [[2.33, 0, 0], [0, 2.33, 0], [0, 0, 2.33]], "born_charges_e": [{"site": "Cs1", "mean": 1.37, "tensor": [[1.41, 0, 0], [0, 1.38, 0.08], [0, 0.09, 1.33]]}, {"site": "Cs2", "mean": 1.35, "tensor": [[1.4, 0, 0], [0, 1.41, 0.15], [0, 0.12, 1.26]]}, {"site": "Ni1", "mean": 1.98, "tensor": [[1.79, 0, 0], [0, 1.97, -0.3], [0, -0.35, 2.17]]}, {"site": "Ni2", "mean": 2.1, "tensor": [[2.09, 0, 0], [0, 2.05, -0.15], [0, -0.16, 2.17]]}, {"site": "F1", "mean": -1.18, "tensor": [[-1.41, 0, 0.42], [0, -0.85, 0], [0.43, 0, -1.28]]}, {"site": "F2", "mean": -1.16, "tensor": [[-0.93, 0, 0], [0, -1.21, -0.03], [0, 0, -1.33]]}, {"site": "F3", "mean": -1.18, "tensor": [[-1.05, 0, 0], [0, -1.55, 0.03], [0, 0.04, -0.92]]}, {"site": "F4", "mean": -1.15, "tensor": [[-1.19, -0.15, -0.09], [-0.13, -1.1, 0.14], [-0.11, 0.16, -1.16]]}]}, "ground_state": {"method": "r²SCAN+U", "program": "dft", "energy_above_hull_meV_per_atom": 0, "magnetic_order": "antiferromagnetic"}, "run_times": {"this_property": ["HSE06 single point (34 atoms, 6 k-points, spin-polarised): 65 s on 16 vCPUs (Intel Xeon).", "HSE06 DFPT permittivity and Born charges with their ground state (34 atoms, 6 k-points, further k-points of its own for the field's response, spin-polarised): 11 min on 32 vCPUs (Intel Xeon).", "Together these used 6.4 vCPU-hours."]}}